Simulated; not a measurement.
{"formula": "Ni5O8", "space_group": "C2/m", "property": "surface energy and band edges", "of": {"face": "(1 1 0)", "termination": "O, with O at 0.21 Å and Ni at 0.47 Å beneath it as cut"}, "method": {"name": "r²SCAN+U (U = 2.4 eV on Ni) on a slab, with HSE06 for the band edges that are marked so", "program": "dft", "known_error": "Magnets with a gap are untested, and on ten faces of other crystals ionisation energies were on average 0.8 eV too low in r²SCAN and 0.4 eV off in HSE06, and up to 1.7 and 1.1 too low. No slab in those tests had a U."}, "notes": ["The slab was started in the crystal's magnetic order, and no other was tried at the face.", "The band edges are the crystal's own, and leave out the face's states in the gap.", "The moments are sizes, for each element's outermost atoms, however deep those lie. Each is within a sphere whose radius is about 0.4 of its atom's shortest bond, so a change in that bond at the face changes the value by that alone.", "The cut breaks 15.5 Ni–O (1.83 to 1.96 Å) bonds per nm², for the two new faces together.", "With a U, the d or f electrons at a face may have several states, and no other was sought.", "The slab is bare and stoichiometric. A learned potential (PET-OMat) chose its cut and starting positions, from which r²SCAN+U relaxed it, with its middle held. A reconstruction may have been missed.", "The remaining notes are on the crystal's structure and ground state.", "In our tests on oxides of divalent Mn or Ni, the gap in r²SCAN with a U was mostly too narrow, by up to 1.8 eV.", "r²SCAN+U can choose the wrong magnetic order, or give one to a crystal that really has none."], "caution": "Some of these results are doubtful; see the notes after them.", "structure": {"cell": {"a": 9.289, "b": 5.593, "c": 4.775, "beta": 97.27}, "sites": [["Ni", "2a", 0, 0, 0], ["Ni", "4h", 0, 0.252, 0.5], ["Ni", "4i", 0.2908, 0, 0.9365], ["O", "4i", 0.1033, 0, 0.3541], ["O", "4i", 0.3897, 0, 0.6068], ["O", "8j", 0.1165, 0.2285, 0.8512]], "relaxed_in": "r²SCAN+U (U = 2.4 eV on Ni)", "starting_structure": "a guess, made by putting other elements into another crystal's structure, and relaxing or resizing it with learned potentials", "slab": {"atoms": 65, "thickness_A": 23.9, "surface_cell": {"a": 4.77, "b": 5.42, "gamma": 83.8}}}, "values": {"surface_energy_J_per_m2": 1.21, "ionisation_energy_eV": 6.57, "electron_affinity_eV": 5.41, "ionisation_energy_hse06_eV": 7.08, "electron_affinity_hse06_eV": 4.95, "gap_at_face_eV": 0.43, "empty_surface_states_below_conduction_bottom_eV": 0.73, "tensile_surface_stress_averaged_over_directions_N_per_m": 1.1, "outer_atoms_move_out_from_slab_middle_A": {"O": 0.15}, "moment_within_spheres_of_topmost_atoms_μB": {"Ni": 1.68}, "their_moment_within_spheres_in_the_crystal_μB": {"Ni": 1.62}}, "ground_state": {"method": "r²SCAN+U", "program": "dft", "energy_above_hull_meV_per_atom": 83, "magnetic_order": "antiferromagnetic"}, "notes_on_the_results": {"notes": ["Another cut of this face gives 1.33 J/m², as the mean of its two sides.", "Another cut of this face, which the learned potential puts about as low or lower, wasn't calculated to the end or failed a check."]}, "run_times": {"this_property": ["The learned potential PET-OMat, first guess at the structure, which DFT may not use (13 atoms): 10 s on 4 vCPUs (AMD EPYC).", "The learned potential PET-OMat, screening and relaxations of candidate slabs, 4 runs: from 71 s (at most 188 atoms, 1 face) to 3.6 min (at most 96 atoms, 12 faces) on 16 vCPUs (Intel Xeon), summing to 8.2 min.", "r²SCAN+U relaxation in a fixed cell, 10 runs (spin-polarised, cell with vacuum): from 49 s (39 atoms, 9 k-points, 5 steps) to 17 min (130 atoms, 15 k-points, 7 steps) on 16 vCPUs (AMD EPYC), summing to 38 min.", "r²SCAN+U relaxation in a fixed cell (130 atoms, 28 k-points, spin-polarised, cell with vacuum, 7 steps): 18 min on 32 vCPUs (AMD EPYC).", "r²SCAN+U single point, 23 runs (spin-polarised): from 24 s (13 atoms, 288 k-points) to 9.5 min (130 atoms, 12 k-points, cell with vacuum) on 16 vCPUs (AMD EPYC), summing to 59 min.", "r²SCAN+U single point, 3 runs (13 atoms, spin-polarised): from 28 s (96 k-points) to 54 s (120 k-points) on 4 vCPUs (AMD EPYC), summing to 2.1 min.", "r²SCAN+U single point, 2 runs (spin-polarised, cell with vacuum): 5.1 min (65 atoms, 100 k-points) and 24 min (130 atoms, 60 k-points) on 32 vCPUs (AMD EPYC).", "r²SCAN+U single point with band energies, 4 runs (65 atoms, spin-polarised, cell with vacuum): from 3.8 min (36 k-points, bands at 24 k-points) to 8.9 min (36 k-points, bands at 38 k-points) on 16 vCPUs (AMD EPYC), summing to 24 min.", "r²SCAN+U single point with band energies (13 atoms, 60 k-points, bands at 1 k-point, spin-polarised): 22 s on 4 vCPUs (AMD EPYC).", "r²SCAN+U single point with band energies (130 atoms, 60 k-points, bands at 22 k-points, spin-polarised, cell with vacuum): 28 min on 32 vCPUs (AMD EPYC).", "HSE06 single point with band energies (13 atoms, 60 k-points, bands at 7 k-points, spin-polarised): 83 s on 16 vCPUs (AMD EPYC).", "HSE06 single point, 4 runs (39 atoms, spin-polarised, cell with vacuum): from 27 min (9 k-points) to 54 min (12 k-points) on 16 vCPUs (AMD EPYC), summing to 2.9 h.", "HSE06 single point, with its SCF unconverged (78 atoms, 12 k-points, spin-polarised, cell with vacuum): 23 min on 32 vCPUs (AMD EPYC).", "HSE06 single point, unfinished (78 atoms, 12 k-points, spin-polarised, cell with vacuum): 10 h on 32 vCPUs (AMD EPYC).", "Together these used 453 vCPU-hours.", "These runs were for 5 cuts of its faces together."]}}